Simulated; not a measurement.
{"reaction": "[Ir(H₂O)₆]³⁺ + NH₃ ⇌ [Ir(NH₃)(H₂O)₅]³⁺ + H₂O", "what": "Binding of NH₃, to give Ir(III) with 1 × ammonia, at a net charge of +3", "ligand": {"name": "ammonia", "as_a_neutral_molecule": "NH₃", "SMILES_without_its_movable_protons,_and_with_its_donors_numbered": "[NH3:1]"}, "about": "An equilibrium in water at 25 °C and infinite dilution, of the sort that decides what wet etches, cleans and polishes dissolve and keep in solution. A complex here has one central atom, and is given in its lowest form found, with whatever number of bound waters that has. Ions and ligands are crossed to fill series, so many of these species would really precipitate, polymerise or react further, or form too slowly to be seen, and none of that is considered.", "series": ["Binding of NH₃, to give M(III) with 1 × ammonia, at a net charge of +3", "Binding of L, with a charge of 0, to give Ir(III) with 1 × L, at a net charge of +3", "Binding of NH₃, to give Ir(III) with n × ammonia, at a net charge of +3"], "method": {"solvent": "There are two models of the water, both inside a continuum. The fuller one gives each solute 12 explicit outer waters, beyond any that are bound to its centre. The other has no outer waters. The continuum has no hydrogen bonds, and hydrates small or highly charged ions too weakly, so without outer waters a reaction that neutralises charge is often too favourable by many powers of ten.", "structures": "The learned potential OrbMol-v2, with a cheap continuum and corrections from DFT, searched the number of bound waters, the donors, the protons' places, the shape and the conformation. The lowest forms were then relaxed in B3LYP-D4 by PySCF, in C-PCM water with SMD's radii, with def2-SVP on H to F, def2-TZVP on heavier atoms (less the main groups' f functions), and diffuse functions on N, chalcogens and halogens. They were ranked by their free energy in ωB97M-V, the main method, less 8 kJ/mol for each bound water, which is our estimate of its gain from outer waters. The lowest was given outer waters, as were any close second and any likely form with one or two more bound waters, which may last only among outer ones. The lowest of those was then taken, by that method and the potential's vibrations, or by DFT's own where those were in doubt. It's used in every method. The model with no outer waters uses the form from which that cluster was begun, which needn't be its own lowest. Except under its clusters, a species is described below as it is with no outer waters.", "outer_waters": "The learned potential searched about 250 arrangements of the outer waters on that form, and B3LYP-D4 relaxed the whole of the likeliest cluster in which the solute keeps its protons and ligands. Its vibrations are from one-sided differences of DFT's forces, less the potential's estimate of their anharmonic error. A solute X has the chemical potential of X(H₂O)₁₂, less that of (H₂O)₁₂ at a twelfth of the liquid's concentration. One minimum so stands for the liquid's many arrangements. Bound waters may come off as it relaxes, which leaves more than 12 outer ones, and those further ones are subtracted at water's own chemical potential. The solute's conformation isn't searched again among the waters, so it may keep an inner hydrogen bond that they would really open. A free ligand, or an ion with only water's ligands, usually has the mean of two or three independent searches. Any CCSD(T) value with outer waters is ωB97M-V's, plus what CCSD(T) changes in the reaction without them, in which each proton is for this counted as H₃O⁺ less H₂O. There is none if a species has another form among the waters.", "free_energies": "All methods share the terms for nuclear motion: a rigid rotor with B3LYP-D4's unscaled harmonic vibrations, from differences of its forces, with Grimme's free-rotor entropy for modes under about 100 cm⁻¹. Small imaginary wavenumbers, which waters' nearly free turns often give, count as real. The terms include the spin's multiplicity and the symmetry number, which for a complex and its clusters is that of its donors on the nearest ideal polyhedron, halved if it's chiral and its ligand isn't. A linear complex has the whole molecule's, if that is larger. Other forms, conformers and orbital degeneracy aren't counted. Solutes are at 1 mol/L, and water is the pure liquid.", "energies": "Final energies are single points by PySCF, in the def2-TZVPD basis with density fitting, in SMD's continuum of water at 25 °C, with SMD18's radii for Br and I and at least 2 Å for each metal. Elements past Kr have def2's scalar-relativistic core potentials, and there is no other relativity, no spin–orbit coupling and no counterpoise correction. The second continuum is C-PCM, with 1.2 times the van der Waals radii (1.32 Å for H, and at least 2.4 Å for metals) and no surface tensions. The values in a vacuum are on the same structures. There most ions with two or more negative charges don't bind their last electrons, which only the basis holds in. CCSD(T) is a composite estimate of its basis limit in a vacuum, with ωB97M-V's solvation energy added: Hartree–Fock in quadruple zeta, MP2's correlation extrapolated from triple and quadruple zeta (both by PySCF), and Psi4's DLPNO-CCSD(T) less its local MP2 in triple zeta, with its normal cut-offs, but for a tight one on pairs and looser ones on triples. The bases are jun-cc-pV(n+d)Z for H, B to F and Al to Cl, cc-pwCVnZ for the d block, and aug-cc-pwCVnZ less its highest diffuse shell for the heavier p block, with core potentials from Cu on. The d block's outer cores and the heavier p block's d shells are correlated, and other cores are frozen. On 14 small reactions of ours, the local approximation was 0.014 eV (0.6% of their mean size) from canonical CCSD(T) on average, and at most 0.04 eV (3%), and bound every complex a little too weakly.", "water": "With outer waters, a water molecule's chemical potential is the step from (H₂O)₁₂ to (H₂O)₁₃, by the means of about 16 searches of each. Without them, it's that of one molecule in the continuum, at 55.34 mol/L.", "properties": "Charges, spins and Wiberg's bond orders are of ωB97M-V's orbitals in SMD, in intrinsic atomic orbitals that are built on the free atoms' Hartree–Fock orbitals. The frontier levels are that calculation's too, where the lowest empty one is often a diffuse state, and the dipole is about the centre of mass.", "tests": "Of 464 species that were searched again with twice the starts, 13 came out over 14 kJ/mol lower with outer waters, which is 2.5 powers of ten in a constant, and 13 as much higher. The largest fall was 25 kJ/mol. Of 925 searches of outer waters on ions that had several, 1 ended over 25 kJ/mol above their middle one, or the lower of two. Such a stray is left out, but wouldn't be noticed in a complex with a ligand, which nearly always has only one. In 189 reactions with no outer waters, ωB97M-V/def2-QZVPPD was 2.9 kJ/mol from the main method on average (4.2% of their free energies' mean size). In 189 reactions with no outer waters, ωB97M-V by Psi4 was 0.9 kJ/mol from the main method on average (1.3% of their free energies' mean size).", "runs": "The runs below include those on rival forms, whose warnings needn't apply to the forms that are used."}, "results": [{"model": "with 12 outer waters", "equation": "[Ir(H₂O)₆]³⁺ + NH₃ ⇌ [Ir(NH₃)(H₂O)₅]³⁺ + H₂O", "known_error": "Against 553 binding constants that were measured, or follow from measured constants, ωB97M-V's values with 12 outer waters were 2.5 powers of ten off on average (50% of their mean size), with a mean error of +1.8. The other methods' average misses were: PBE0-D3(BJ) 3.3, r²SCAN-D4 2.9, CCSD(T) 2.5 (on 131). Between like-charged cases that differ only in the ion or the ligand, the 2741 changes were off by 67% of their measured mean size, and 92% of the 1754 of a power of ten or more had the right sign. Within one oxidation state, the 2708 changes were off by 67% of their measured mean size, and 92% of the 1736 of a power of ten or more had the right sign. The check of ωB97M-V, whose marks were 2 powers of ten, 50% and 85%, was missed. For the 270 with a ligand that we class, like this one, as binding by one donor, the mean error was +0.3, with a standard deviation of 1.9. For the 23 with this ligand, the mean error was +1.3, with a standard deviation of 1.1. Too few have this case's charges or this ion to give an error for those.", "scatter": "Independent searches of one solute's outer waters scatter by about 6 kJ/mol, which here is a standard deviation of about 1.3 in the value.", "log₁₀ K of binding": {"ωB97M-V": 12.0, "PBE0-D3(BJ)": 12.8, "r²SCAN-D4": 11.9, "CCSD(T)": 13.2}, "agreement": "The 4 methods agree in sign, and span 1.3, or 11% of ωB97M-V's value. They share the structures and the model of the water, whose errors aren't in that spread."}, {"model": "with no outer waters", "equation": "[Ir(H₂O)₆]³⁺ + NH₃ ⇌ [Ir(NH₃)(H₂O)₅]³⁺ + H₂O", "known_error": "Against 553 binding constants that were measured, or follow from measured constants, ωB97M-V's values with no outer waters were 9.3 powers of ten off on average (185% of their mean size), with a mean error of +9.3. The other methods' average misses were: PBE0-D3(BJ) 10.0, r²SCAN-D4 10.1, LC-ωPBE-D3(BJ) 10.4, CCSD(T) 9.1 (on 188). Between like-charged cases that differ only in the ion or the ligand, the 2741 changes were off by 121% of their measured mean size, and 93% of the 1754 of a power of ten or more had the right sign. Within one oxidation state, the 2708 changes were off by 120% of their measured mean size, and 93% of the 1736 of a power of ten or more had the right sign. The check of ωB97M-V, whose marks were 2 powers of ten, 50% and 85%, was missed. For the 270 with a ligand that we class, like this one, as binding by one donor, the mean error was +6.9, with a standard deviation of 5.1. For the 23 with this ligand, the mean error was +3.0, with a standard deviation of 1.5. Too few have this case's charges or this ion to give an error for those.", "log₁₀ K of binding": {"ωB97M-V": 15.1, "PBE0-D3(BJ)": 16.5, "r²SCAN-D4": 15.8, "LC-ωPBE-D3(BJ)": 16.2, "CCSD(T)": 16.3}, "agreement": "The 5 methods agree in sign, and span 1.4, or 9% of ωB97M-V's value. They share the structures and the model of the water, whose errors aren't in that spread.", "in_another_continuum": {"ωB97M-V in C-PCM": 17.0}}], "free_energy's_parts_kJ_per_mol": {"ωB97M-V energy in a vacuum": -129.7, "ωB97M-V SMD solvation": 34.8, "B3LYP-D4 nuclear motion, with spin and symmetry": 8.7, "total with no outer waters": -86.3, "ωB97M-V change to the model with outer waters": 17.6, "total with 12 outer waters": -68.7}, "species": [{"species": "[Ir(H₂O)₆]³⁺", "spin": "singlet", "spins_tried": ["singlet"], "coordination_number": 6, "shape": "octahedral", "bonds_to_the_centre": [{"donor": "H₂O", "B3LYP-D4_lengths_Å": [2.059, 2.059, 2.06, 2.06, 2.06, 2.06], "ωB97M-V_bond_orders": [0.39, 0.39, 0.39, 0.39, 0.39, 0.39]}], "ωB97M-V_charges_e": {"Ir": 1.42, "H₂O, on average": 0.26}, "most_positive_proton": {"on": "O", "ωB97M-V_charge_e": 0.458, "B3LYP-D4_bond_length_Å": 0.976}, "ωB97M-V_levels_eV": {"highest filled": -10.728, "lowest empty": 0.213}, "ωB97M-V_dipole_D": 6.64, "ωB97M-V_SMD_solvation_energy_kJ_per_mol": -2016.6, "CCSD_T1_diagnostic": 0.0139, "B3LYP-D4_zero_point_energy_kJ_per_mol": 412.2, "B3LYP-D4_symmetric_stretch_of_the_bonds_to_the_centre_cm⁻¹": 523, "symmetry_number": 24, "searched": {"relaxations by the learned potential": 264, "constitutions ranked by DFT": 4, "forms that DFT began to relax": 5}, "its_clusters_with_outer_waters": [{"hydrogen_bonds_given_to_the_outer_waters": 12, "hydrogen_bonds_taken_from_them": 3, "ωB97M-V_charge_on_them_e": 0.99, "B3LYP-D4_bonds_to_the_centre_Å": {"H₂O": [2.054, 2.056, 2.067, 2.069, 2.071, 2.079]}, "ωB97M-V_chemical_potential_less_that_with_no_outer_waters_kJ_per_mol": -102.0}, {"hydrogen_bonds_given_to_the_outer_waters": 12, "hydrogen_bonds_taken_from_them": 2, "ωB97M-V_charge_on_them_e": 0.99, "B3LYP-D4_bonds_to_the_centre_Å": {"H₂O": [2.05, 2.05, 2.054, 2.073, 2.081, 2.084]}, "ωB97M-V_chemical_potential_less_that_with_no_outer_waters_kJ_per_mol": -105.2}, {"hydrogen_bonds_given_to_the_outer_waters": 12, "hydrogen_bonds_taken_from_them": 3, "ωB97M-V_charge_on_them_e": 1.0, "B3LYP-D4_bonds_to_the_centre_Å": {"H₂O": [2.056, 2.058, 2.064, 2.066, 2.076, 2.078]}, "ωB97M-V_chemical_potential_less_that_with_no_outer_waters_kJ_per_mol": -105.7}]}, {"species": "NH₃", "spin": "singlet", "most_positive_proton": {"on": "N", "ωB97M-V_charge_e": 0.304, "B3LYP-D4_bond_length_Å": 1.023}, "ωB97M-V_most_negative_donor's_charge_e": -0.91, "ωB97M-V_levels_eV": {"highest filled": -10.225, "lowest empty": 1.528}, "ωB97M-V_dipole_D": 2.06, "ωB97M-V_SMD_solvation_energy_kJ_per_mol": -13.8, "CCSD_T1_diagnostic": 0.0081, "B3LYP-D4_zero_point_energy_kJ_per_mol": 88.7, "symmetry_number": 3, "searched": {"relaxations by the learned potential": 88, "constitutions ranked by DFT": 1, "forms that DFT began to relax": 1}, "its_clusters_with_outer_waters": [{"hydrogen_bonds_given_to_the_outer_waters": 0, "hydrogen_bonds_taken_from_them": 1, "ωB97M-V_charge_on_them_e": -0.11, "ωB97M-V_chemical_potential_less_that_with_no_outer_waters_kJ_per_mol": 13.4}, {"hydrogen_bonds_given_to_the_outer_waters": 0, "hydrogen_bonds_taken_from_them": 1, "ωB97M-V_charge_on_them_e": -0.12, "ωB97M-V_chemical_potential_less_that_with_no_outer_waters_kJ_per_mol": 7.4}, {"hydrogen_bonds_given_to_the_outer_waters": 1, "hydrogen_bonds_taken_from_them": 1, "ωB97M-V_charge_on_them_e": -0.1, "ωB97M-V_chemical_potential_less_that_with_no_outer_waters_kJ_per_mol": 12.0}]}, {"species": "[Ir(NH₃)(H₂O)₅]³⁺", "spin": "singlet", "spins_tried": ["singlet"], "coordination_number": 6, "shape": "octahedral", "opposite_each_other": ["H₂O and H₂O", "H₂O and H₂O", "H₂O and NH₃"], "bonds_to_the_centre": [{"donor": "NH₃", "B3LYP-D4_lengths_Å": [2.052], "ωB97M-V_bond_orders": [0.55]}, {"donor": "H₂O", "B3LYP-D4_lengths_Å": [2.064, 2.064, 2.065, 2.065, 2.105], "ωB97M-V_bond_orders": [0.39, 0.39, 0.39, 0.39, 0.31]}], "ωB97M-V_charges_e": {"Ir": 1.35, "NH₃": 0.38, "H₂O, on average": 0.25}, "most_positive_proton": {"on": "O", "ωB97M-V_charge_e": 0.458, "B3LYP-D4_bond_length_Å": 0.976}, "ωB97M-V_levels_eV": {"highest filled": -10.516, "lowest empty": 0.258}, "ωB97M-V_dipole_D": 3.76, "ωB97M-V_SMD_solvation_energy_kJ_per_mol": -1964.8, "CCSD_T1_diagnostic": 0.0138, "B3LYP-D4_zero_point_energy_kJ_per_mol": 448.5, "symmetry_number": 4, "searched": {"relaxations by the learned potential": 264, "constitutions ranked by DFT": 4, "forms that DFT began to relax": 5}, "B3LYP-D4_harmonic_wavenumbers_cm⁻¹": "10 91 107 139 150 164 167 177 187 199 206 209 227 230 236 444 471 473 496 513 546 611 666 668 679 692 793 831 842 856 859 891 903 1345 1581 1586 1597 1610 1612 1616 1620 3418 3518 3520 3681 3683 3686 3689 3704 3749 3750 3753 3754 3773", "B3LYP-D4_atoms_Å": "Ir 0.000 0.000 0.000; N 1.896 -0.066 -0.781; H 2.004 -0.814 -1.477; H 2.150 0.813 -1.247; H 2.600 -0.232 -0.052; O -1.940 0.128 0.807; O 0.243 2.016 0.379; O -0.269 -1.994 -0.464; O -0.817 0.479 -1.834; O 0.793 -0.469 1.846; H -2.646 -0.084 0.170; H -2.089 -0.451 1.576; H 0.955 2.219 1.014; H -0.564 2.427 0.742; H 0.356 -2.599 -0.023; H -1.161 -2.316 -0.233; H -0.528 1.342 -2.183; H -0.627 -0.175 -2.533; H 0.613 -1.386 2.129; H 0.469 0.104 2.566", "its_clusters_with_outer_waters": [{"hydrogen_bonds_given_to_the_outer_waters": 12, "hydrogen_bonds_taken_from_them": 2, "ωB97M-V_charge_on_them_e": 0.88, "B3LYP-D4_bonds_to_the_centre_Å": {"NH₃": [2.059], "H₂O": [2.059, 2.066, 2.074, 2.081, 2.117]}, "ωB97M-V_chemical_potential_less_that_with_no_outer_waters_kJ_per_mol": -84.8}], "the_first_cluster's_B3LYP-D4_atoms_Å": "Ir 0.000 0.000 0.000; N 2.026 0.027 -0.369; H 2.347 -0.822 -0.851; H 2.263 0.814 -0.982; H 2.599 0.136 0.480; O -2.084 0.030 0.373; O 0.212 1.937 0.730; O -0.185 -1.948 -0.662; O -0.391 0.755 -1.875; O 0.363 -0.811 1.874; H -2.643 -0.161 -0.439; H -2.347 0.948 0.645; H 0.694 1.915 1.602; H -0.686 2.341 0.902; H 0.648 -2.257 -1.118; H -0.894 -2.070 -1.360; H -0.048 1.688 -1.990; H -0.050 0.190 -2.621; H -0.486 -1.153 2.282; H 0.734 -0.124 2.486; O 1.993 -2.422 -2.118; H 2.239 -3.320 -2.387; H 1.554 -2.009 -2.898; O -3.597 1.943 -3.124; H -3.115 2.637 -2.610; H -3.124 1.876 -3.968; O -3.596 -0.357 -1.768; H -3.615 0.495 -2.291; H -4.520 -0.584 -1.580; O 0.370 3.267 -1.801; H 0.710 3.201 -0.891; H 1.074 3.693 -2.353; O -2.326 2.660 0.874; H -2.444 3.173 0.031; H -2.762 3.159 1.581; O 3.910 0.582 1.963; H 4.601 1.243 1.796; H 4.362 -0.142 2.426; O 0.303 -1.009 -3.759; H -0.527 -1.520 -3.606; H 0.310 -0.770 -4.699; O -1.893 -2.216 -2.674; H -2.303 -3.079 -2.839; H -2.627 -1.589 -2.442; O -2.293 3.800 -1.575; H -1.316 3.746 -1.725; H -2.536 4.729 -1.711; O -2.053 -1.556 2.657; H -2.374 -1.115 1.841; H -2.250 -2.498 2.537; O 1.527 1.343 2.966; H 1.510 1.749 3.845; H 2.473 1.157 2.740; O 2.211 4.442 -3.415; H 2.653 5.210 -3.019; H 2.935 3.855 -3.684"}], "run_times": ["a search by a learned potential (OrbMol-v2, with a cheap continuum), with single points by B3LYP-D4 in C-PCM water in PySCF, 4 runs (3 to 20 atoms): 18 to 143 s each on 8 vCPUs (AMD EPYC, Intel Xeon).", "relaxation of the likeliest forms by B3LYP-D4 in C-PCM water, in PySCF, 2 runs (19 to 20 atoms): 425 to 477 s each on 8 vCPUs (AMD EPYC, Intel Xeon).", "a search by a learned potential (OrbMol-v2, with a cheap continuum), with single points and forces by B3LYP-D4 in C-PCM water in PySCF, 2 runs (19 to 20 atoms): 163 to 176 s each on 8 vCPUs (AMD EPYC).", "relaxation of the likeliest forms by B3LYP-D4 in C-PCM water, in PySCF, 2 runs (3 to 4 atoms): 17 to 23 s each on 4 vCPUs (AMD EPYC).", "vibrations by B3LYP-D4 in C-PCM water, in PySCF, 2 runs (3 to 4 atoms): 5 to 7 s each on 4 vCPUs (AMD EPYC).", "def2-TZVPD single points in PySCF, in four functionals in SMD water, and in ωB97M-V also in C-PCM and a vacuum, 10 runs (3 to 20 atoms): 11 to 425 s each on 4 vCPUs (AMD EPYC, Intel Xeon).", "vibrations by B3LYP-D4 in C-PCM water, in PySCF, 2 runs (19 to 20 atoms): 270 to 302 s each on 16 vCPUs (AMD EPYC, Intel Xeon).", "a search of outer waters by a learned potential (OrbMol-v2, with a cheap continuum), 7 runs (40 to 56 atoms): 487 to 931 s each on 32 vCPUs (AMD EPYC, Intel Xeon).", "relaxation with outer waters by B3LYP-D4 in C-PCM water, in PySCF, 7 runs (40 to 56 atoms): 252 to 1,000 s each on 16 vCPUs (AMD EPYC).", "vibrations with outer waters by B3LYP-D4 in C-PCM water, in PySCF, 11 runs (40 to 56 atoms): 763 to 2,356 s each on 32 vCPUs (AMD EPYC, Intel Xeon).", "def2-TZVPD single points in PySCF, in three functionals in SMD water, 4 runs (55 to 56 atoms): 1,160 to 1,397 s each on 16 vCPUs (AMD EPYC).", "def2-TZVPD single points in PySCF, in three functionals in SMD water, 3 runs (40 atoms): 663 to 699 s each on 8 vCPUs (AMD EPYC)."]}